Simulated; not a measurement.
{"formula": "UNiB4", "space_group": "I4/mmm", "property": "electric field gradients and quadrupole couplings", "method": {"name": "r²SCAN", "program": "our DFT code", "known_error": "In our tests on 74 crystals, none a known magnet or with a U, 83 quadrupole couplings lay typically 10% from the measured ones, but small ones can be far off, and in four salts with nearly degenerate d orbitals Fe's Mössbauer splittings were mostly 1.6 to 3 times too large."}, "notes": ["The gradients are for atoms at rest. Vzz is the tensor's principal value of largest size. A coupling is the size of eQVzz/h, for the isotope's tabulated quadrupole moment Q (Stone, IAEA, INDC(NDS)-0833, 2021). A site's number counts its element's sites in the structure's order.", "Spin–orbit coupling is left out, which can move the gradients at and beside U. In our tests it moved some heavy elements' by next to nothing, and Bi's in Bi₂Se₃ by over half.", "The gradient at Ni is less sure than the known error says. In our repeats of gradients over 0.3 × 10²¹ V/m² that passed our other checks, our DFT code's and VASP's sizes differed by over a quarter at 17 of 48 sites of Ni and 12 of 44 of Ir, against 4% of all others.", "The remaining notes are on the crystal's structure and ground state.", "A partly filled 5f shell has several states in r²SCAN, and a calculation can end in one that is up to 0.1 eV per atom above the lowest, with another gap and another ranking of the magnetic orders. In our tests, r²SCAN's volumes for metals with moments on uranium ran from 4% too small to 7% too large.", "DFT can miss strong correlation in the 5f bands of uranium, so the real states at the Fermi level may be quite different.", "r²SCAN can give a metal moments that are too large, or that the real one lacks, and can choose the wrong order."], "caution": "Some of these results are doubtful; see the notes after them.", "structure": {"cell": {"a": 7.499, "c": 8.511}, "sites": [["U", "4d", 0, 0.5, 0.25], ["U", "4e", 0, 0, 0.3021], ["Ni", "8i", 0.2254, 0, 0], ["B", "16l", 0.2244, 0.3887, 0], ["B", "16m", 0.2307, 0.2307, 0.1539]], "relaxed_in": "r²SCAN", "starting_structure": "a calculated one from the Materials Project"}, "values": {"sites": {"U1": {"Vzz_1e21_V_per_m2": null}, "U2": {"Vzz_1e21_V_per_m2": null}, "Ni": {"Vzz_1e21_V_per_m2": -2.53, "asymmetry": 0.22, "isotope": "61Ni", "quadrupole_coupling_size_MHz": 9.92, "highest_NQR_line_MHz": 5.0}, "B1": {"Vzz_1e21_V_per_m2": -0.61, "asymmetry": 0.24, "Vzz_axis": "at right angles to c (towards a neighbouring B)", "isotope": "11B", "quadrupole_coupling_size_MHz": 0.594, "highest_NQR_line_MHz": 0.3}, "B2": {"Vzz_1e21_V_per_m2": -0.59, "asymmetry": 0.48, "Vzz_axis": "at 22° to its shortest bond (to B)", "isotope": "11B", "quadrupole_coupling_size_MHz": 0.582, "highest_NQR_line_MHz": 0.302}}}, "ground_state": {"method": "r²SCAN", "program": "our DFT code", "energy_above_hull_meV_per_atom": 0, "magnetic_order": "antiferromagnetic"}, "notes_on_the_results": {"notes": ["In 10²¹ V/m², Vzz comes out as +7.39 (asymmetry 0.88) at U1 and −10.3 (asymmetry 0.33) at U2. That isn't given as a value, since the f shell may be partly filled, and this calculation can't be relied on for which of its orbitals are filled.", "By Löwdin's projections, B1's p orbital along the axis of Vzz holds 0.87 electrons, and the two across it 0.82 each on average; B2's p orbital along the axis of Vzz holds 0.85 electrons, and the two across it 0.86 each on average. These counts move charge from anions to cations, so they compare only between sites with like neighbours, and to about 0.03 electron. In our tests an imbalance of under 0.2 electron followed the gradient poorly.", "At Ni, a coarser mesh of k-points may change the gradient by up to a quarter, or by 0.04 × 10²¹ V/m² where it is small.", "The gradients are those of the magnetic state, whose order, uneven filling of the orbitals or slight distortion can give a site a gradient or an asymmetry that the structure's symmetry forbids. Where it makes a site's atoms differ, the largest is given. Vzz runs from −0.61 to −0.47 at B1 and from −2.53 to −1.89 at Ni. An NQR line leaves out the hyperfine field of that order, which would split it.", "Where the asymmetry is near 1, Vzz's sign and axis say little.", "The remaining notes are on the crystal's structure and ground state.", "Learned potentials relaxed some other structures of this formula and put them higher, and DFT didn't calculate them, so one may still be lower.", "The ground state's moments on uranium are the spins alone, without the orbital moments that spin–orbit coupling brings. The real moments on uranium, and their order, may be quite different, and in many such metals they vanish.", "In its magnetic order, a distortion shifts atoms by up to 0.01 Å, which is averaged out in the structure that is given."]}, "run_times": {"this_property": ["Our DFT code, r²SCAN single point with electric field gradients, 2 runs (48 atoms, spin-polarised): 2.4 min (120 k-points) and 3.5 min (200 k-points) on 16 vCPUs (AMD EPYC).", "Our DFT code, r²SCAN single point (48 atoms, 192 k-points, spin-polarised): 4.8 min on 16 vCPUs (AMD EPYC).", "Together these used 2.9 vCPU-hours."]}}